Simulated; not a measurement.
{"formula": "Ag2MnSiSe4", "space_group": "I-42m", "property": "altermagnetism and spin splitting", "method": {"name": "r²SCAN+rVV10", "program": "dft", "known_error": "Its classing of a given order agreed with a second analysis for all 137 antiferromagnets in our tests, so it is as sure as the calculated order and structure."}, "notes": ["In the calculated order, spins are opposed in half of the Mn–Mn pairs at 5.69 Å and in half at 7.26 Å. The real crystal's pattern can be another.", "The remaining notes are on the crystal's structure and ground state.", "Without a U, the gap in r²SCAN+rVV10 of a compound with moments on an open d shell can be several times too narrow.", "r²SCAN+rVV10 can choose the wrong magnetic order, or give one to a crystal that really has none."], "values": {"is_altermagnet": false, "largest_spin_moment_within_a_sphere_μB": 4.3}, "structure": {"cell": {"a": 5.687, "c": 12.095}, "sites": [["Ag", "4d", 0, 0.5, 0.25], ["Mn", "2a", 0, 0, 0], ["Si", "2b", 0, 0, 0.5], ["Se", "8i", 0.2301, 0.2301, 0.3887]], "relaxed_in": "r²SCAN+rVV10", "starting_structure": "a calculated one from the Alexandria database"}, "ground_state": {"method": "r²SCAN+rVV10", "program": "dft", "energy_above_hull_meV_per_atom": 43, "magnetic_order": "antiferromagnetic"}, "notes_on_the_results": {"notes": ["It isn't an altermagnet, since a translation takes one spin's atoms to the other's, which makes the two spins' bands the same at every k-point. None of the orders that were searched is one.", "The remaining notes are on the crystal's structure and ground state.", "Another structure of this formula, one from the Materials Project in space group Pmn2_1, lies 17 meV per atom below the crystal."]}}